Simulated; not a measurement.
{"formula": "TbInO3", "space_group": "P6_3cm", "property": "the band gap in LAK, TASK, mTASK or HLE17, semilocal stand-ins for a hybrid", "method": {"name": "a meta-GGA made for gaps, starting from the crystal as relaxed in r²SCAN", "program": "VASP 6.6.1", "settings": {"functional": "TASK"}, "run_in": "TASK", "in_general": "Each meta-GGA is self-consistent on the ground state's structure and magnetic order, without spin–orbit coupling. Against measured gaps, our mean signed errors for s–p semiconductors and for insulators over 4.5 eV were: TASK +0.1 and −0.5 eV, mTASK +0.4 and +0.5, LAK −0.2 and −2.4, HLE17 −0.3 and −1.7, and r²SCAN −0.6 and −2.5. All were low for oxides with empty d shells, and TASK averaged −0.7 in oxides and fluorides. VASP gives the levels, and our own scripts find the band edges. Any check in GPAW calls Libxc through a wrapper of our own for LAK and HLE17, and makes some of its PAW files afresh.", "caveats": ["Our PAW files hold the 4f electrons of Tb in the core, as those of a trivalent ion, so its 4f moments and levels are left out unless a method treats that shell by name."]}, "values": {"band_gap_in_TASK_in_eV": 3.53, "excess_of_the_least_direct_gap_over_the_band_gap_in_TASK_in_eV": 0.2}, "structure": {"cell": {"a": 6.312, "c": 12.279}, "sites": [["Tb", "2a", 0, 0, 0], ["Tb", "4b", "1/3", "2/3", 0.0374], ["In", "6c", 0.3335, 0, 0.2712], ["O", "2a", 0, 0, 0.3027], ["O", "4b", "1/3", "2/3", 0.2429], ["O", "6c", 0.3053, 0, 0.1004], ["O", "6c", 0.3626, 0, 0.4402]], "relaxed_in": "r²SCAN", "starting_structure": "a measured one from the Crystallography Open Database"}, "notes_on_the_results": {"notes": ["Band gap in TASK, by VASP, on the structure that r²SCAN gave: 3.53 eV, indirect, from a point near k = (0.38, 0, 0) to Γ. The least direct gap is 3.73 eV, at Γ. Here k is in the reciprocal axes of the conventional cell.", "Band gap in r²SCAN itself, by our DFT code in the ground state: 2.59 eV, indirect, from a point near k = (0.38, 0, 0) to Γ."]}, "run_times": {"this_calculation": ["VASP, TASK ground state and band-edge search (30 atoms, 32 k-points): 22 min on 16 vCPUs (Intel Xeon)."]}}